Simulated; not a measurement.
{"formula": "MgSc2V2O8", "space_group": "C2", "property": "a calculation that gave no result", "of": {"calculation": "magnetocrystalline anisotropy", "settings": {"functional": "r2SCAN", "self-consistent": false}}, "method": {"name": "magnetocrystalline anisotropy, for the crystal as relaxed in r²SCAN+U (U = 1 eV on V)", "program": "dft"}, "notes": ["The remaining notes are on the crystal's structure and ground state.", "r²SCAN+U can choose the wrong magnetic order, or give one to a crystal that really has none.", "A U can give moments to a compound with one d electron that really has none, as it does the metal SrVO₃, and VO₂, whose ions really pair."], "caution": "The crystal's structure or ground state is in some doubt; see the notes after the results.", "structure": {"cell": {"a": 6.121, "b": 14.145, "c": 4.856, "beta": 128.62}, "sites": [["Mg", "2a", 0, 0, 0], ["Sc", "2a", 0, 0.3222, 0], ["Sc", "2b", 0, 0.6629, 0.5], ["V", "2a", 0, 0.8046, 0], ["V", "2b", 0, 0.1639, 0.5], ["O", "4c", 0.1892, 0.0812, 0.4232], ["O", "4c", 0.2207, 0.8966, 0.007], ["O", "4c", 0.2389, 0.2033, 0.976], ["O", "4c", 0.2377, 0.7715, 0.4794]], "relaxed_in": "r²SCAN+U (U = 1 eV on V)", "starting_structure": "a calculated one from the Materials Project"}, "ground_state": {"method": "r²SCAN+U", "program": "dft", "energy_above_hull_meV_per_atom": 83, "magnetic_order": "ferromagnetic", "kind_of_order_is_decided_in_this_method": false}, "notes_on_the_results": {"notes": ["The anisotropy is not settled, since second variation couldn't be solved, and self-consistent runs alone aren't made for an order of so low a symmetry. The finest k-mesh has 105 points, with a smearing of 0.05 eV.", "The remaining notes are on the crystal's structure and ground state.", "Learned potentials relaxed some other structures of this formula and put them higher, and DFT didn't calculate them, so one may still be lower.", "The magnetic order is undecided, since the lowest states are too close to rank with confidence."]}, "run_times": {"this_calculation": ["r²SCAN single point with force-theorem magnetic anisotropy, stopped by an error (13 atoms, 63 k-points, spin-polarised): 29 s on 16 vCPUs (AMD EPYC).", "r²SCAN single point, 2 runs (13 atoms, spin-polarised): 40 s (63 k-points) and 52 s (105 k-points) on 4 vCPUs (AMD EPYC).", "pymatgen, Ewald sums of magnetic dipoles: 1 s on 4 vCPUs (AMD EPYC).", "Together these used 14 vCPU-minutes."]}}